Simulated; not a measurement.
{"formula": "KC4O2F2", "space_group": "P2/c", "property": "electric field gradients and quadrupole couplings", "method": {"name": "r²SCAN", "program": "dft", "known_error": "In our tests on 74 crystals, 83 quadrupole couplings of various elements lay typically 10% from the measured ones, and within 25% four times in five, though small ones can be far off."}, "notes": ["The gradients are for atoms at rest. Vzz is the tensor's principal value of largest size. A coupling is the size of eQVzz/h, for the isotope's tabulated quadrupole moment Q (Stone, IAEA, INDC(NDS)-0833, 2021). A site's number counts its element's sites in the structure's order.", "The remaining notes are on the crystal's structure and ground state.", "The gap in r²SCAN is typically 20 to 30% too narrow, by our tests."], "structure": {"cell": {"a": 7.166, "b": 10.831, "c": 7.077, "beta": 111.64}, "sites": [["K", "4g", 0.2372, 0.1129, 0.0284], ["C", "4g", 0.3039, 0.175, 0.5708], ["C", "4g", 0.3144, 0.4058, 0.5967], ["C", "4g", 0.4058, 0.4826, 0.1734], ["C", "4g", 0.4061, 0.2942, 0.6706], ["O", "4g", 0.1663, 0.1339, 0.6226], ["O", "4g", 0.368, 0.1274, 0.445], ["F", "4g", 0.1358, 0.4085, 0.4434], ["F", "4g", 0.3157, 0.3757, 0.0985]], "relaxed_in": "r²SCAN", "starting_structure": "a calculated one from the Materials Cloud three-dimensional crystals database, as copied in the data set Massive Atomic Diversity"}, "values": {"sites": {"K": {"Vzz_1e21_V_per_m2": 1.5, "asymmetry": 0.12, "Vzz_axis": "at 82° to its shortest bond (to O)", "isotope": "39K", "quadrupole_coupling_size_MHz": 2.18, "highest_NQR_line_MHz": 1.09}, "C1": {"Vzz_1e21_V_per_m2": 3.46, "asymmetry": 0.06}, "C2": {"Vzz_1e21_V_per_m2": 4.03, "asymmetry": 0.6}, "C3": {"Vzz_1e21_V_per_m2": 4.44, "asymmetry": 0.42}, "C4": {"Vzz_1e21_V_per_m2": 1.64, "asymmetry": 0.17}, "O1": {"Vzz_1e21_V_per_m2": -13.2, "asymmetry": 0.44, "isotope": "17O", "quadrupole_coupling_size_MHz": 8.18, "highest_NQR_line_MHz": 2.37}, "O2": {"Vzz_1e21_V_per_m2": -13.2, "asymmetry": 0.43, "isotope": "17O", "quadrupole_coupling_size_MHz": 8.18, "highest_NQR_line_MHz": 2.37}, "F1": {"Vzz_1e21_V_per_m2": 28.4, "asymmetry": 0.14}, "F2": {"Vzz_1e21_V_per_m2": 29.0, "asymmetry": 0.12}}}, "ground_state": {"method": "r²SCAN", "program": "dft", "energy_above_hull_meV_per_atom": 255, "magnetic_order": "none"}, "notes_on_the_results": {"notes": ["Among the atoms of K, Vzz lies along 2 different directions."]}, "run_times": {"this_property": ["r²SCAN single point with electric field gradients (36 atoms, 90 k-points): 13 s on 16 vCPUs (AMD EPYC)."]}}